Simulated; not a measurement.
{"formula": "KSrCu2Cl6", "space_group": "P-1", "property": "magnetic ground state among collinear orders", "method": {"name": "r²SCAN+rVV10", "program": "dft", "known_error": "On oxides and halides that come out as metals without a U in our tests, it told rightly whether a magnet has a net moment or is an antiferromagnet in 25 of 44, and gave moments to 32 of 38 that have no magnetic order. Its competing phases and elements may have used any of our builds. Put on one zero, their energies agreed within 0.13 meV per atom in nine of ten, but about one magnetic run in fifty ended in another state."}, "notes": ["The moments are spins alone, and a site's is that within a sphere whose radius is about 0.4 of its atom's shortest bond.", "A label such as Cl1 counts that element's sites, in the structure's order.", "r²SCAN binds monovalent Cu in halides too weakly against divalent Cu and the metal, by 0.3 to 0.5 eV for each Cu atom in our tests against measurement. So it makes the real CuCl, CuBr and CuI unstable, and halides with less Cu too stable.", "Without a U, r²SCAN+rVV10 can turn an insulating oxide or halide with moments into a metal.", "r²SCAN+rVV10 can give a metal moments that are too large, or that the real one lacks, and can choose the wrong order."], "caution": "Some of these results are doubtful; see the notes after them.", "values": {"magnetic_order": "ferromagnetic", "kind_of_order_is_decided_in_this_method": false, "net_moment_μB_per_formula_unit": 1.0, "magnetisation_T": 0.04, "site_moments_μB": {"Cu": 0.35, "Cl1": 0.04, "Cl3": 0.03}, "spin_polarisation_at_fermi_level_percent": -100, "whole_band_gap_of_the_insulating_spin_eV": 4.34, "list_of_orders_from_another_structure_or_filling": [{"order": "parallel spins", "energy_meV_per_magnetic_atom": 0}, {"order": "spins opposed in none of the Cu–Cu pairs at 4.82 Å, none at 5.26 Å, none at 5.30 Å and all at 5.41 Å", "energy_meV_per_magnetic_atom": 1.3}, {"order": "spins opposed in none of the Cu–Cu pairs at 4.82 Å, all at 5.26 Å, none at 5.30 Å and none at 5.41 Å", "energy_meV_per_magnetic_atom": 4.7}, {"order": "spins opposed in none of the Cu–Cu pairs at 4.82 Å, none at 5.26 Å, all at 5.30 Å and all at 5.41 Å", "energy_meV_per_magnetic_atom": 4.9}, {"order": "spins opposed in all of the Cu–Cu pairs at 4.82 Å, none at 5.26 Å, none at 5.30 Å and none at 5.41 Å", "energy_meV_per_magnetic_atom": 6.2}]}, "structure": {"cell": {"a": 6.738, "b": 7.114, "c": 7.775, "alpha": 91.81, "beta": 114.79, "gamma": 117.04}, "sites": [["K", "1a", 0, 0, 0], ["Sr", "1g", 0, 0.5, 0.5], ["Cu", "2i", 0.4985, 0.7636, 0.2701], ["Cl", "2i", 0.1892, 0.259, 0.7407], ["Cl", "2i", 0.2038, 0.4467, 0.2559], ["Cl", "2i", 0.4639, 0.9156, 0.7348]], "relaxed_in": "r²SCAN+rVV10", "starting_structure": "a calculated one from the Alexandria database"}, "ground_state": {"method": "r²SCAN+rVV10", "program": "dft", "energy_above_hull_meV_per_atom": 104}, "notes_on_the_results": {"notes": ["By their coarse meshes of k-points, the list's energies can be several meV off.", "The runs in the list of orders had another structure, spin state or filling of the orbitals than the ground state, so their energies don't measure the coupling of its spins.", "The polarisation is averaged over about 0.1 eV, and is negative since it favours the minority spin.", "The crystal's relaxation began in space group R-3 with 10 atoms in the primitive cell, and didn't keep that symmetry.", "The magnetic order is undecided, since the lowest states are too close to rank with confidence. One of them has opposed spins and no net moment, and the values are for another.", "This is the lowest state found from 23 collinear starts. The list's distances and energies, per Cu, are from rougher runs with fewer k-points, on one structure close to the final one. With the two compared states relaxed and with the full k-points, the best other state lies 1.3 meV per Cu higher. The list leaves out further states, from +7.1 up.", "The starting structure's symmetry leaves electrons in a partly filled degenerate level, so strains that split it were tried too, and led to this state.", "Parallel spins gain 96 meV per Cu on leaving the crystal's symmetry, under which the electrons share a degenerate level's orbitals equally. That comes from filling some of those orbitals rather than others, together with the distortion, and mostly from the filling if the atoms hardly move.", "It is a half-metal, with its gap in the majority spin."]}}